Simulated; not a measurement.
{"formula": "VNi6Ir", "space_group": "Amm2", "property": "electric field gradients and quadrupole couplings", "method": {"name": "r²SCAN", "program": "our DFT code", "known_error": "These runs use our DFT code's usual PAW data, as the ground state did."}, "notes": ["The gradients are for atoms at rest. Vzz is the tensor's principal value of largest size. A coupling is the size of eQVzz/h, for the isotope's tabulated quadrupole moment Q (Stone, IAEA, INDC(NDS)-0833, 2021). A site's number counts its element's sites in the structure's order.", "Spin–orbit coupling is left out, which can move the gradients at and beside Ir. In our tests it moved some heavy elements' by next to nothing, and Bi's in Bi₂Se₃ by over half.", "The gradients are those of the magnetic state, whose order, uneven filling of the orbitals or slight distortion can give a site a gradient or an asymmetry that the structure's symmetry forbids. Where it makes a site's atoms differ, the largest is given. An NQR line leaves out the hyperfine field of that order, which would split it.", "The remaining notes are on the crystal's structure and ground state.", "r²SCAN can give a metal moments that are too large, or that the real one lacks, and can choose the wrong order."], "caution": "Some of these results are doubtful; see the notes after them.", "structure": {"cell": {"a": 3.509, "b": 7.246, "c": 7.106}, "sites": [["V", "2a", 0, 0, 0], ["Ni", "2a", 0, 0, 0.493], ["Ni", "2b", 0.5, 0, 0.25], ["Ni", "4d", 0, 0.2426, 0.2475], ["Ni", "4e", 0.5, 0.2461, 0.5022], ["Ir", "2b", 0.5, 0, 0.7562]], "relaxed_in": "r²SCAN", "starting_structure": "a calculated one from the Alexandria database"}, "values": {"sites": {"V": {"Vzz_1e21_V_per_m2": 2.51, "asymmetry": 0.31, "isotope": "51V", "quadrupole_coupling_size_MHz": 3.15, "highest_NQR_line_MHz": 0.669}, "Ni1": {"Vzz_1e21_V_per_m2": 3.29, "asymmetry": 0.97, "isotope": "61Ni", "quadrupole_coupling_size_MHz": 12.9, "highest_NQR_line_MHz": 7.38}, "Ni2": {"Vzz_1e21_V_per_m2": -2.58, "asymmetry": 0.43, "isotope": "61Ni", "quadrupole_coupling_size_MHz": 10.1, "highest_NQR_line_MHz": 5.2}, "Ni3": {"Vzz_1e21_V_per_m2": 2.52, "asymmetry": 0.85, "isotope": "61Ni", "quadrupole_coupling_size_MHz": 9.86, "highest_NQR_line_MHz": 5.49}, "Ni4": {"Vzz_1e21_V_per_m2": -1.79, "asymmetry": 0.12, "isotope": "61Ni", "quadrupole_coupling_size_MHz": 7.02, "highest_NQR_line_MHz": 3.52}, "Ir": {"Vzz_1e21_V_per_m2": -7.54, "asymmetry": 0.66, "Vzz_axis": "along b", "isotope": "191Ir", "quadrupole_coupling_size_MHz": 149, "highest_NQR_line_MHz": 79.6}}}, "ground_state": {"method": "r²SCAN", "program": "our DFT code", "energy_above_hull_meV_per_atom": 37, "magnetic_order": "ferrimagnetic"}, "notes_on_the_results": {"notes": ["By Löwdin's projections in our DFT code, Ir's d orbitals hold 8.05 electrons, and dxy + dx²−y² − (dxz + dyz)/2 − dz² is −0.02, with z along the axis of Vzz. These counts move charge from anions to cations, so they compare only between sites with like neighbours, and to about 0.03 electron. A positive imbalance makes Vzz more positive, but uneven p orbitals, which aren't counted, often outweigh it.", "The gradient at Ir is less sure than the known error says.", "The gradient at Ni1, Ni2, Ni3 and Ni4 is less sure than the known error says. In our repeats of gradients over 0.3 × 10²¹ V/m² that passed our other checks, our DFT code's and VASP's sizes differed by over a quarter at 17 of 48 sites of Ni, against 4% of the sites of most other elements.", "At V, Ni1, Ni2, Ni3 and Ni4, a coarser mesh of k-points may change the gradient by up to a quarter, or by 0.04 × 10²¹ V/m² where it is small.", "Where the asymmetry is near 1, Vzz's sign and axis say little."]}, "run_times": {"this_property": ["Our DFT code, r²SCAN single point with electric field gradients (8 atoms, 4,352 k-points, spin-polarised): 4.5 min on 16 vCPUs (Intel Xeon).", "Our DFT code, r²SCAN single point with electric field gradients on a coarser k-mesh as a check (8 atoms, 1,944 k-points, spin-polarised): 2.2 min on 16 vCPUs (Intel Xeon).", "Our DFT code, r²SCAN single point (8 atoms, 1,008 k-points, spin-polarised): 73 s on 16 vCPUs (AMD EPYC).", "Together these used 2.1 vCPU-hours."]}}